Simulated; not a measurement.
{"formula": "Ta5Mn", "space_group": "P4/mmm", "property": "electric field gradients and quadrupole couplings", "method": {"name": "r²SCAN", "program": "dft", "known_error": "In our tests on 74 crystals, 83 quadrupole couplings of various elements lay typically 10% from the measured ones, and within 25% four times in five, though small ones can be far off."}, "notes": ["The gradients are for atoms at rest. Vzz is the tensor's principal value of largest size. A coupling is the size of eQVzz/h, for the isotope's tabulated quadrupole moment Q (Stone, IAEA, INDC(NDS)-0833, 2021). A site's number counts its element's sites in the structure's order.", "Spin–orbit coupling is left out, which can move the gradients at and beside Ta. In our tests it moved some heavy elements' by next to nothing, and Bi's in Bi₂Se₃ by over half."], "caution": "Some of these results are doubtful; see the notes after them.", "values": {"sites": {"Ta1": {"Vzz_1e21_V_per_m2": 11.9, "asymmetry": 0.0, "isotope": "181Ta", "quadrupole_coupling_size_MHz": 912, "highest_NQR_line_MHz": 195}, "Ta2": {"Vzz_1e21_V_per_m2": 1.35, "asymmetry": 0.0, "isotope": "181Ta", "quadrupole_coupling_size_MHz": 103, "highest_NQR_line_MHz": 22.2}, "Ta3": {"Vzz_1e21_V_per_m2": 6.34, "asymmetry": 0.0, "isotope": "181Ta", "quadrupole_coupling_size_MHz": 486, "highest_NQR_line_MHz": 104}, "Mn": {"Vzz_1e21_V_per_m2": -3.24, "asymmetry": 0.0, "Vzz_axis": "along c", "isotope": "55Mn", "quadrupole_coupling_size_MHz": 25.9, "highest_NQR_line_MHz": 7.77}}}, "structure": {"cell": {"a": 3.18, "c": 9.949}, "sites": [["Ta", "1a", 0, 0, 0], ["Ta", "2g", 0, 0, 0.3507], ["Ta", "2h", 0.5, 0.5, 0.1721], ["Mn", "1d", 0.5, 0.5, 0.5]], "relaxed_in": "r²SCAN", "starting_structure": "a calculated one from the Alexandria database"}, "ground_state": {"method": "r²SCAN", "program": "dft", "energy_above_hull_meV_per_atom": 52, "magnetic_order": "none"}, "notes_on_the_results": {"notes": ["By Löwdin's projections, Mn's d orbitals hold 5.95 electrons, and dxy + dx²−y² − (dxz + dyz)/2 − dz² is −0.08, with z along the axis of Vzz. These counts move charge from anions to cations, so they compare only between sites with like neighbours, and to about 0.03 electron. A positive imbalance makes Vzz more positive, but uneven p orbitals, which aren't counted, often outweigh it.", "At Ta1, Ta2 and Ta3, a coarser mesh of k-points may change the gradient by up to a quarter, or by 0.04 × 10²¹ V/m² where it is small."]}, "run_times": {"this_property": ["r²SCAN single point with electric field gradients (6 atoms, 3,888 k-points): 14 s on 16 vCPUs (AMD EPYC).", "r²SCAN single point with electric field gradients (6 atoms, 1,800 k-points): 19 s on 4 vCPUs (AMD EPYC).", "r²SCAN single point (6 atoms, 864 k-points): 13 s on 4 vCPUs (AMD EPYC).", "Together these used 5.9 vCPU-minutes."]}}